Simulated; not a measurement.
{"formula": "NHS2O4Cl2", "space_group": "P2_1/c", "property": "refractive index and optical absorption", "method": {"name": "r²SCAN+rVV10 by independent particles, moved to HSE06's gap, without excitons, local fields, phonons or spin–orbit coupling", "program": "dft", "known_error": "In our tests on three crystals of molecules or rare-gas atoms the refractive index was 6 to 9% too high, partly because their relaxed cells are denser than the measured ones."}, "notes": ["The onsets rest on HSE06's gap, which is too narrow in such crystals, and leave out excitons, which lower a real edge and so take back much of that error, or reverse it. In our two tests, that gap lay 0.3 and 0.4 eV above the measured edge of absorption.", "The remaining notes are on the crystal's structure and ground state.", "In a crystal of molecules, the gap in r²SCAN+rVV10 was typically 35 to 45% narrower than by G₀W₀ in our tests."], "structure": {"cell": {"a": 7.618, "b": 9.761, "c": 9.172, "beta": 110.3}, "sites": [["N", "4e", 0.1175, 0.2406, 0.2536], ["H", "4e", 0.1391, 0.2211, 0.3687], ["S", "4e", 0.0848, 0.6881, 0.3733], ["S", "4e", 0.3061, 0.2231, 0.7134], ["Cl", "4e", 0.24, 0.6394, 0.9072], ["Cl", "4e", 0.4045, 0.093, 0.1808], ["O", "4e", 0.0578, 0.6581, 0.5159], ["O", "4e", 0.1598, 0.5925, 0.294], ["O", "4e", 0.2519, 0.152, 0.5683], ["O", "4e", 0.4359, 0.1662, 0.8513]], "relaxed_in": "r²SCAN+rVV10", "starting_structure": "a measured one from the Crystallography Open Database"}, "values": {"refractive_index_at_long_wavelengths": 1.68, "electronic_permittivity": 2.82, "refractive_index_at_589_nm": 1.7, "refractive_index_at_589_nm_by_polarisation": {"perpendicular to the ab plane": 1.65, "along a": 1.69, "along b": 1.75}, "birefringence_at_long_wavelengths": 0.087, "birefringence_at_589_nm": 0.097, "abbe_number": 50, "onset_of_direct_absorption_at_1_per_μm_eV": 6.08, "onset_above_band_gap_eV": 0.13, "onset_of_direct_absorption_at_10_per_μm_eV": 6.54, "direct_absorption_at_589_nm_per_μm": 0, "efficiency_of_an_ideal_solar_cell_0.5_μm_thick_by_direct_absorption_percent": 0.0}, "ground_state": {"method": "r²SCAN+rVV10", "program": "dft", "energy_above_hull_meV_per_atom": 94, "magnetic_order": "none"}, "notes_on_the_results": {"notes": ["Every transition is moved up by 1.19 eV, which makes the least direct gap 6.03 eV, as in HSE06. The band gap in HSE06 is 5.95 eV, and without phonons nothing is absorbed between the two.", "The transition across r²SCAN+rVV10's least direct gap, at Γ, is forbidden or nearly so: its Kane energy 2|p|²/m is under 0.01 eV. The first transition at that point whose mean Kane energy is 1 eV or more lies 1.22 eV higher.", "Some polarisation reaches 1 per μm at 6.06 eV, and at 6.22 eV all of them do, a spread of 0.17 eV. The first polarisation lies nearly perpendicular to the bc plane and the last along b, 90° apart.", "Up to 13 eV, the mean ε₂, smoothed by 0.1 eV, has peaks of 2.7 at 7.7 eV, 2.8 at 8.9 eV, 3.2 at 10.3 eV and 3.3 at 11.5 eV."]}, "run_times": {"this_property": ["HSE06 single point with band energies (40 atoms, 8 k-points, bands at 6 k-points): 37 s on 16 vCPUs (AMD EPYC).", "r²SCAN+rVV10 single point with independent-particle optics (40 atoms, 24 k-points, 243 bands, k·p interpolation between the k-points): 50 s on 16 vCPUs (Intel Xeon).", "r²SCAN+rVV10 single point with independent-particle optics (40 atoms, 24 k-points, 1 k-point for the optics, 80 empty bands): 37 s on 16 vCPUs (Intel Xeon).", "Together these used 33 vCPU-minutes."]}}